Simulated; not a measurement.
{"formula": "ThAg2", "space_group": "P6/mmm", "property": "plasma frequency and Fermi velocity", "method": {"name": "r²SCAN", "program": "The DFT code and BoltzTraP2 26.3.1", "known_error": "In our tests on 28 metals, its plasma frequencies missed the measured ones by 13% in the median and were mostly too high, most of all in the magnets Fe and FeSn, at 1.7 and 2.6 times the measured."}, "notes": ["BoltzTraP2 interpolated the bands from 1500 irreducible k-points. The sums over the Fermi surface are at 300 K, without spin–orbit coupling. The plasma frequency is Drude's, unscreened. All electrons are taken to have one mean free path λ, which isn't calculated. Correlations that make electrons heavier are left out."], "structure": {"cell": {"a": 4.867, "c": 3.348}, "sites": [["Th", "1a", 0, 0, 0], ["Ag", "2d", "1/3", "2/3", 0.5]], "relaxed_in": "r²SCAN", "starting_structure": "a measured one from the Crystallography Open Database"}, "values": {"plasma_frequency_eV": 4.03, "rms_fermi_velocity_1e5_m_per_s": 5.59, "resistivity_times_mean_free_path_1e-16_ohm_m2": 17.9, "lowest_plasma_frequency_eV": 3.93, "highest_plasma_frequency_eV": 4.23, "resistivity_times_mean_free_path_along_best_axis_1e-16_ohm_m2": 17.9, "resistivity_times_mean_free_path_along_worst_axis_1e-16_ohm_m2": 18.0}, "ground_state": {"method": "r²SCAN", "program": "dft", "energy_above_hull_meV_per_atom": 0, "magnetic_order": "none"}, "notes_on_the_results": {"notes": ["The plasma frequency is 3.93 eV in the ab plane and 4.23 along c, with a root mean square of 4.03.", "The resistivity times λ is 17.9 × 10⁻¹⁶ Ω m² in the ab plane and 18.0 along c, with a harmonic mean of 17.9."]}, "run_times": {"this_property": ["r²SCAN single point with band energies, 6 runs (3 atoms, 768 k-points): from 7 s (bands at 264 k-points) to 12 s (bands at 560 k-points) on 4 vCPUs (AMD EPYC), summing to 58 s.", "r²SCAN single point with band energies (3 atoms, 768 k-points, bands at 1,500 k-points): 9 s on 16 vCPUs (AMD EPYC).", "BoltzTraP2, band interpolation and Boltzmann transport, 4 runs (3 atoms): from 7 s (3 bands, 112 irreducible k-points) to 25 s (4 bands, 1,500 irreducible k-points) on 4 vCPUs (AMD EPYC), summing to 49 s.", "Together these used 9.5 vCPU-minutes."]}}